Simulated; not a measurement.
{"step": "CHOH* → COH* + H*", "face": "IrAl(110)", "about": "Part of a network of reactions for the thermal atomic layer deposition of IrAl on itself. The slab was cut from the crystal at rev-vdW-DF2's lattice (a = 3.006 Å), and is 6.5 Å thick, with its lowest 50% of atoms held and Al and Ir outermost. In rev-vdW-DF2 it had the lowest surface energy, by only 1 to 3%, of 8 endings of 5 low-index faces that aren't polar, each in its smallest cell, at chemical potentials midway between those of the film's equilibria with its two neighbouring solids. In rev-vdW-DF2's tests of this slab with Cl, CO and an adatom, a finer k-mesh than the energies' moved an energy of adsorption by up to 0.04 eV (2.2%), a wider cell (where the site was the same) by 0.02 eV (1.0%), and more held layers by 0.08 eV (4.1%), where the percentages are of those energies' mean size.", "method": "Plane-wave PAW DFT in our DFT code. rev-vdW-DF2 made the structures and vibrations, from starts that learned potentials proposed, and r²SCAN+rVV10, optB88-vdW and RPBE are single points on those structures. optB88-vdW is close kin to rev-vdW-DF2, so their agreement shows little, and RPBE has no dispersion, so it binds large fragments too weakly. A star marks what is adsorbed. Each fragment is alone in its cell on a clean face, where a film that grows is crowded and rough. Energies are electronic, with no zero-point energy unless they say so. The slab is Al32Ir32, with its lowest 32 atoms held, in a cell of 1.02 nm² by 22.5 Å, with a dipole correction. Its k-mesh is 2×2 shifted for structures and 3×3 for energies, which are extrapolated from a Gaussian smearing of 0.2 eV. Each energy had a search for lower electronic states. rev-vdW-DF2's also tested for a magnet, and the other methods have spin only where it found one. Wavenumbers are with the slab held still, so by the reduced mass the stretch of a bond to one of its atoms is too low, by up to about half where that atom is much the lighter. Reactants and products are each at their lowest found, and apart, from runs that aren't among those timed here. Atoms count as bonded within 1.22 times the sum of their covalent radii plus 0.1 Å, and hollows of different stacking aren't told apart.", "search": "The learned potential PET-MAD began 18 scans and 40 guesses with the bonds half made, and refined the lowest, which it also tried at 24 other places. Another learned potential climbed from 32 copies of the lowest tops. DFT tried 3 of the lowest paths, and a lower one may exist. Moves between sites and conformers are taken to be faster than the step. One calculator jumped between all these structures, which is the likely cause of any warning on its trajectory's energy.", "known_errors": ["Against 15 barriers of small molecules on Ru, Rh, Ir and NiAl, derived from measurements (three are those of functionals that match molecular beams, one of them RPBE), the mean absolute error was 0.41 eV (46% of the mean size) in rev-vdW-DF2, 0.50 (55%) in r²SCAN+rVV10, 0.35 (39%) in optB88-vdW and 0.16 (18%) in RPBE. On average rev-vdW-DF2 put the 7 from the gas 0.56 eV (77%) too low, the 5 splittings on the surface 0.29 eV (31%) too low and the 3 recombinations 0.28 eV (22%) too high. In rev-vdW-DF2, 29 differences between them of over 0.2 eV (0.87 on average) were 58% off, and 86% had the right sign. So rev-vdW-DF2 missed our pass mark (0.2 eV and 25%, with differences under 50% off and 85% right in sign). RPBE met it. Trends between faces are barely tested. No measured case had a halogen, a precursor or a large ligand, or was on Mo or a silicide.", "A random 162 steps were searched again on PET-MAD alone, about three times as hard and from another seed. In rev-vdW-DF2 its top was over 0.1 eV lower (about 14% of a typical barrier) in 24, and that much higher in 11. Only 10 of the lower ones were converged saddles that lead to the products, and those were at most 0.5 eV lower.", "As a test of the program alone, VASP made r²SCAN+rVV10 single points on the same structures for 1099 steps of smaller fragments without spin. Its barriers differed from our DFT code's by a mean 0.004 eV (0.6% of their mean size), and by at most 0.03."], "outcome": "The top is a saddle that was converged on DFT's forces, with a negative curvature along its mode. DFT relaxations from its two sides gave the structures before and after it. Those could stop at 0.05 eV/Å, so either may be a shelf and no true minimum.", "top_above_the_reactants_eV": {"rev-vdW-DF2": 0.98, "r²SCAN+rVV10": 0.94, "optB88-vdW": 1.09, "RPBE": 1.04, "range": "0.15 eV, 15% of their mean size (0.15 eV without RPBE)"}, "reaction_energy_eV": {"rev-vdW-DF2": -0.24, "r²SCAN+rVV10": -0.33, "optB88-vdW": -0.14, "RPBE": -0.2, "range": "0.19 eV, 84% of their mean size (0.19 eV without RPBE)", "signs": "agree"}, "rates": {"about": "By transition-state theory, at kT/h over the highest in free energy of the top and the two sides, with no tunnelling, diffusion or count of equivalent paths. Where two fragments meet, a constant is per site, and is to be multiplied by both coverages. The adsorbate's atoms vibrate harmonically on a rigid slab, with imaginary modes and those under 50 cm⁻¹ raised to that, which understates the entropy of what is loosely bound.", "°C": [200, 300, 400], "forward": {"rev-vdW-DF2_zero_point_change_to_the_top_eV": -0.12, "rev-vdW-DF2_prefactor_over_the_top_at_300_°C_per_s": "5.2e+12", "log10_rate_constant_per_s": {"rev-vdW-DF2": [3.5, 5.2, 6.4], "r²SCAN+rVV10": [4.0, 5.6, 6.7], "optB88-vdW": [2.4, 4.2, 5.6], "RPBE": [2.9, 4.7, 5.9], "range": [1.6, 1.4, 1.1], "range_without_RPBE": [1.6, 1.4, 1.1]}}, "backward": {"rev-vdW-DF2_zero_point_change_to_the_top_eV": 0.01, "rev-vdW-DF2_prefactor_over_the_top_at_300_°C_per_s": "2.1e+12", "log10_rate_constant_per_s": {"rev-vdW-DF2": [-0.8, 1.5, 3.1], "r²SCAN+rVV10": [-1.3, 1.1, 2.7], "optB88-vdW": [-0.9, 1.4, 3.0], "RPBE": [-1.0, 1.3, 2.9], "range": [0.5, 0.4, 0.4], "range_without_RPBE": [0.5, 0.4, 0.4]}}}, "in_rev-vdW-DF2": {"apart": {"CHOH*": "C to 1 Ir", "COH*": "C to 2 Ir", "H*": "H to 1 Ir"}, "along_the_path": {"before": {"eV_against_the_top_on_the_structures_mesh": -1.1, "parting_C1–H2_Å": 1.1, "bonded": "C to 1 Ir"}, "top": {"eV_against_the_top_on_the_structures_mesh": 0.0, "parting_C1–H2_Å": 1.3, "bonded": "C to 2 Ir; H to 1 Ir"}, "after": {"eV_against_the_top_on_the_structures_mesh": -0.88, "parting_C1–H2_Å": 2.42, "bonded": "C to 1 Al and 2 Ir; H to 1 Ir"}}, "at_the_top": {"bonds_to_the_slab_Å": {"C1–Ir(s)": [1.95, 2.18], "H2–Ir(s)": [1.78]}, "own_bonds_Å": {"C1–H2": 1.3, "C1–O3": 1.35, "O3–H4": 0.98}, "bader_charge_e": -0.25, "bader_charges_e": {"C1": 0.22, "H2": 0.0, "O3": -1.06, "H4": 0.58}, "work_function_eV": {"clean": 5.22, "with_it": 4.75}, "d_band_centre_of_the_bonded_atoms_when_clean_eV": -1.69, "largest_move_of_a_slab_atom_Å": 0.21, "wavenumbers_cm-1": "298i 78 191 312 459 505 635 1057 1163 1232 1707 3547", "structure_Å": "C1 0.00 0.00 1.40; H2 -0.11 -1.29 1.56; O3 -0.42 0.39 2.62; H4 -0.12 1.31 2.76; Ir(s) 0.91 0.88 -0.08; Ir(s) -0.76 -1.39 -0.10"}}, "run_times": ["a search for a fragment's poses with the learned potential PET-MAD (68 atoms): 169 s on 16 vCPUs (Intel Xeon).", "a search for a step's saddles with the learned potential PET-MAD (68 atoms): 536 s on 16 vCPUs (Intel Xeon).", "rev-vdW-DF2 search for a saddle and its ends in our DFT code, with the learned potential PET-MAD choosing the steps, 2 runs (68 atoms): 313 to 701 s each on 16 vCPUs (AMD EPYC, Intel Xeon).", "rev-vdW-DF2 relaxation of a slab in our DFT code (64 atoms): 18 s on 16 vCPUs (AMD EPYC).", "rev-vdW-DF2 single point on a slab in our DFT code, with a search for lower electronic states, 3 runs (64 to 68 atoms): 18 to 282 s each on 16 vCPUs (AMD EPYC, Intel Xeon).", "r²SCAN+rVV10 single point on a slab in our DFT code, with a search for lower electronic states, 2 runs (64 to 68 atoms): 67 to 122 s each on 16 vCPUs (AMD EPYC, Intel Xeon).", "optB88-vdW single point on a slab in our DFT code, with a search for lower electronic states, 2 runs (64 to 68 atoms): 24 to 32 s each on 16 vCPUs (AMD EPYC).", "RPBE single point on a slab in our DFT code, with a search for lower electronic states, 2 runs (64 to 68 atoms): 18 to 78 s each on 16 vCPUs (AMD EPYC, Intel Xeon).", "searches for saddles and their ends with a learned potential, and not DFT (68 atoms): 37 s on one shared H100.", "rev-vdW-DF2 force constants of an adsorbate by finite differences in our DFT code (68 atoms): 193 s on 16 vCPUs (AMD EPYC)."]}